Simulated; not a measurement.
{"formula": "C5H4N4O", "space_group": "C2/c", "property": "Bader charges", "method": {"name": "r²SCAN+rVV10, with Bader's analysis of the density", "program": "our DFT code", "known_error": "In our tests on over 100 crystals, our DFT code's and VASP's mean charges of an element differed by 0.01 e in the median, and by about 0.3 e at most, in perchlorates, where our DFT code's match a calculation with all the electrons."}, "notes": ["Sites are numbered by element in the order of the structure's list, and are given only where an element's atoms differ by 0.05 e or more.", "A Bader charge is not an oxidation state: in a salt it's usually smaller, and in an alloy it also counts how the atoms share the space.", "Our own script averages the atoms' charges, and gives any maximum of the density on a bond between two like atoms of a non-metal or metalloid to those atoms.", "The remaining notes are on the crystal's structure and ground state.", "In a crystal of molecules, the gap in r²SCAN+rVV10 was typically 35 to 45% narrower than by G₀W₀ in our tests."], "values": {"mean_charges_e": {"C": 0.41, "H": 0.25, "O": -0.72, "N": -0.58}, "charges_of_unlike_sites_e": {"C1": 1.03, "C2": 0.56, "C3": 0.48, "C4": -0.01, "C5": -0.02, "H1": 0.63, "H2": 0.13, "H3": 0.1, "H4": 0.14, "N1": -1.34, "N2": -0.3, "N3": -0.06, "N4": -0.61}, "mean_basin_volumes_Å3": {"C": 9.2, "H": 4.7, "O": 16.5, "N": 12.5}}, "structure": {"cell": {"a": 21.619, "b": 3.861, "c": 14.089, "beta": 114.12}, "sites": [["C", "8f", 0.104, 0.2247, 0.3297], ["C", "8f", 0.1122, 0.355, 0.1803], ["C", "8f", 0.1633, 0.4045, 0.3911], ["C", "8f", 0.173, 0.464, 0.7346], ["C", "8f", 0.1999, 0.4329, 0.8418], ["H", "8f", 0.0129, 0.0015, 0.6615], ["H", "8f", 0.0916, 0.3357, 0.0964], ["H", "8f", 0.1976, 0.3452, 0.6895], ["H", "8f", 0.2461, 0.2898, 0.8852], ["O", "8f", 0.0321, 0.1348, 0.8837], ["N", "8f", 0.0769, 0.1977, 0.2264], ["N", "8f", 0.0827, 0.0912, 0.4], ["N", "8f", 0.1245, 0.1808, 0.4968], ["N", "8f", 0.1735, 0.371, 0.4931]], "relaxed_in": "r²SCAN+rVV10", "starting_structure": "a measured one from the Crystallography Open Database"}, "ground_state": {"method": "r²SCAN+rVV10", "program": "our DFT code", "energy_above_hull_meV_per_atom": 406, "magnetic_order": "none"}, "notes_on_the_results": {"notes": ["The basins leave out 2% of the cell, where the density is under 0.001 electrons per bohr³.", "The remaining notes are on the crystal's structure and ground state.", "Another structure of this formula, a measured one (COD 2214388) in space group P2_1/c, made of separate C₅H₄ON₄ molecules whose atoms are bonded differently, lies 272 meV per atom below the crystal."]}, "run_times": {"this_property": ["Our DFT code, r²SCAN+rVV10 single point with Bader charges (56 atoms, 90 k-points): 55 s on 16 vCPUs (Intel Xeon)."]}}